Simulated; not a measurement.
{"formula": "Li2In2SiS6", "space_group": "Cc", "property": "relaxed structure and ground state", "method": {"name": "r²SCAN0", "program": "dft", "in_general": "The crystal is relaxed with density functional theory in a plane-wave PAW code, using r²SCAN0, a hybrid of r²SCAN with a quarter of exact exchange, with spin. DFT starts from a learned potential's guess (PET-MAD or PET-OMat) where that lies near the starting structure, and from the starting structure too where the guess goes far. A few collinear magnetic orders are tried wherever a moment survives, and the relaxation keeps the starting symmetry unless such an order lowers it. All this is at 0 K, for perfectly ordered crystals, without zero-point energy, spin–orbit coupling, a Hubbard U or long-range dispersion forces. Here r²SCAN relaxes each crystal first and searches its magnetic orders. r²SCAN0 then relaxes it again on a coarser k-mesh, and its energy is corrected to the usual mesh by the change that r²SCAN shows between the two. In HSE06, where we tested it, that leaves an error of about 2 meV per atom in an insulator, and up to 20 in a metal. Where both functionals give a crystal no moments and a gap of over 0.15 eV, and r²SCAN shows that the coarser mesh displaces its structure, that is corrected in the same way.", "caveats": ["r²SCAN0 is meant for wide gaps. In our tests, those that it put under 5 eV were 0.8 eV too wide on average."]}, "structure": {"cell": {"a": 12.127, "b": 7.061, "c": 12.107, "beta": 110.02}, "sites": [["Li", "4a", 0, 0.1, 0], ["Li", "4a", 0.2082, 0.2929, 0.6591], ["In", "4a", 0.0211, 0.4037, 0.3085], ["In", "4a", 0.344, 0.0689, 0.0036], ["Si", "4a", 0.2737, 0.2318, 0.2475], ["S", "4a", 0.0151, 0.2561, 0.4901], ["S", "4a", 0.2012, 0.2544, 0.0631], ["S", "4a", 0.2069, 0.0143, 0.7994], ["S", "4a", 0.2245, 0.4759, 0.3208], ["S", "4a", 0.3955, 0.2271, 0.6185], ["S", "4a", 0.458, 0.2425, 0.3049]], "relaxed_in": "r²SCAN0", "starting_structure": "a measured one from the Crystallography Open Database", "before_relaxation": {"space_group": "Cc", "cell": {"a": 12.074, "b": 7.022, "c": 12.08, "beta": 110.06}, "sites": [["Li", "4a", 0, 0.0979, 0], ["Li", "4a", 0.2106, 0.3069, 0.6538], ["In", "4a", 0.0235, 0.402, 0.3089], ["In", "4a", 0.3443, 0.0703, 0.0039], ["Si", "4a", 0.2761, 0.2326, 0.2491], ["S", "4a", 0.0171, 0.2553, 0.4912], ["S", "4a", 0.2023, 0.2611, 0.0637], ["S", "4a", 0.2066, 0.0141, 0.7994], ["S", "4a", 0.2287, 0.4776, 0.3252], ["S", "4a", 0.397, 0.2287, 0.6183], ["S", "4a", 0.4616, 0.2431, 0.3035]]}}, "values": {"volume_Å3_per_atom": 22.14, "density_g_per_cm3": 3.16, "formation_energy_eV_per_atom": -1.106, "band_gap_eV": 4.3, "least_direct_gap_eV": 4.3, "magnetic_order": "none"}, "measured": ["Measured at an unlisted temperature: a = 12.074 Å, b = 7.022 Å, c = 12.080 Å and β = 110.06° (Yin et al., Inorganic Chemistry, 2012; COD 4329223). The relaxed volume is 1.2% larger. In the measured cell, the relaxed fractional coordinates put every atom within 0.12 Å of its measured place."], "notes_on_the_results": {"notes": ["Relaxed Li₂In₂SiS₆: space group Cc, 22 atoms in the primitive cell, 22.14 Å³ per atom, 3.16 g/cm³", "Neighbours: Li1 and Li2 have 4 S at 2.50 to 2.60 Å [LiS₄, with angles of 88 to 124°]. In1 and In2 have 4 S at 2.46 to 2.51 Å [InS₄ tetrahedron, angles 94 to 119°]. Si has 4 S (2 at 2.10, 1 at 2.11 and 1 at 2.12 Å) [SiS₄ tetrahedron, angles 105 to 114°]. S1 and S5 have 2 In at 2.46 to 2.47 Å and 2 Li at 2.53 to 2.54 Å. S2, S3, S4 and S6 have 1 Si at 2.10 to 2.12 Å, 1 In at 2.47 to 2.51 Å and 1 Li at 2.50 to 2.60 Å. The shortest Li–Si distance is 3.53 Å, In–Si 3.54 Å, In–In 3.70 Å, Li–Li 3.80 Å and Li–In 3.82 Å.", "DFT ends in this structure both from the starting structure and from a learned potential's guess. Those two relaxations were in r²SCAN, from whose result r²SCAN0 went on.", "Formation energy: −1.106 eV per atom, from bcc Li (space group Im-3m), tetragonal In (space group I4/mmm), Si (space group Fd-3m) and orthorhombic S₈ (space group Fddd).", "Magnetism: no moments.", "r²SCAN had relaxed the crystal to 22.34 Å³ per atom.", "Band gap (r²SCAN0): 4.30 eV, direct, at Γ. On this structure r²SCAN's gap is 2.73 eV, and direct. r²SCAN0 is meant for wide gaps. In our tests, those that it put under 5 eV were 0.8 eV too wide on average."]}, "run_times": {"this_calculation": ["The learned potential PET-MAD, first guess at the structure, which DFT may not use (22 atoms): 13 s on 4 vCPUs (AMD EPYC).", "r²SCAN single point, 4 runs (22 atoms): from 9 s to 16 s (both of those: 81 k-points) on 16 vCPUs (AMD EPYC), summing to 53 s.", "r²SCAN single point (22 atoms, 15 k-points): 23 s on 4 vCPUs (Intel Xeon).", "r²SCAN relaxation, 2 runs (22 atoms, 5 steps): 7 s (15 k-points) and 15 s (24 k-points) on 16 vCPUs (AMD EPYC).", "r²SCAN0 relaxation (22 atoms, 15 k-points, 5 steps): 74 s on 16 vCPUs (AMD EPYC).", "r²SCAN single point with band energies (22 atoms, 24 k-points, bands at 54 k-points): 13 s on 16 vCPUs (AMD EPYC).", "r²SCAN single point with band energies (22 atoms, 24 k-points, bands at 5 k-points): 27 s on 4 vCPUs (Intel Xeon).", "r²SCAN0 single point (22 atoms, 24 k-points): 17 s on 32 vCPUs (AMD EPYC).", "Together these used 56 vCPU-minutes."]}}